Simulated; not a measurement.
{"formula": "V6Mo5Sb", "space_group": "Immm", "property": "plasma frequency and Fermi velocity", "method": {"name": "r²SCAN", "program": "The DFT code and BoltzTraP2 26.3.1", "known_error": "In our tests on 28 metals, its plasma frequencies missed the measured ones by 13% in the median and were mostly too high, most of all in the magnets Fe and FeSn, at 1.7 and 2.6 times the measured."}, "notes": ["BoltzTraP2 interpolated the bands from 1331 irreducible k-points. The sums over the Fermi surface are at 300 K, without spin–orbit coupling. The plasma frequency is Drude's, unscreened. All electrons are taken to have one mean free path λ, which isn't calculated. Correlations that make electrons heavier are left out."], "values": {"plasma_frequency_eV": 3.13, "rms_fermi_velocity_1e5_m_per_s": 3.03, "resistivity_times_mean_free_path_1e-16_ohm_m2": 16.9, "lowest_plasma_frequency_eV": 2.93, "highest_plasma_frequency_eV": 3.36, "resistivity_times_mean_free_path_along_best_axis_1e-16_ohm_m2": 14.7, "resistivity_times_mean_free_path_along_worst_axis_1e-16_ohm_m2": 20.5}, "structure": {"cell": {"a": 4.363, "b": 6.191, "c": 13.065}, "sites": [["V", "4g", 0, 0.2311, 0], ["V", "8l", 0, 0.2559, 0.3281], ["Mo", "2b", 0, 0.5, 0.5], ["Mo", "4i", 0, 0, 0.1689], ["Mo", "4j", 0.5, 0, 0.3381], ["Sb", "2c", 0.5, 0.5, 0]], "relaxed_in": "r²SCAN", "starting_structure": "a calculated one from the Alexandria database"}, "ground_state": {"method": "r²SCAN", "program": "dft", "energy_above_hull_meV_per_atom": 48, "magnetic_order": "none"}, "notes_on_the_results": {"notes": ["The plasma frequency is 3.36 eV along b, 3.06 along a and 2.93 along c, with a root mean square of 3.13. On their own k-mesh, these sums have 0.60 states per eV and atom at the Fermi level.", "The resistivity times λ is 14.7 × 10⁻¹⁶ Ω m² along b, 16.5 along a and 20.5 along c, with a harmonic mean of 16.9."]}, "run_times": {"this_property": ["r²SCAN single point with band energies, 8 runs (12 atoms, 243 k-points): from 10 s (bands at 77 k-points) to 25 s (bands at 665 k-points) on 16 vCPUs (AMD EPYC), summing to 2.7 min.", "BoltzTraP2, band interpolation and Boltzmann transport, 4 runs (12 atoms, 10 bands): from 3 s (77 irreducible k-points) to 10 s (1,331 irreducible k-points) on 4 vCPUs (Intel Xeon), summing to 20 s.", "Together these used 45 vCPU-minutes."]}}